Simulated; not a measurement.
{"formula": "CaBiO3", "space_group": "R3", "property": "spontaneous polarisation and its reversal", "method": {"name": "r²SCAN, by the Berry phase along a path from a relaxed non-polar structure, at 0 K", "program": "The DFT code, with our own scripts for that structure, the path, the branch and the barrier", "known_error": "In our tests on 22 ferroelectric phases, the polarisation at 0 K was typically 28% from the one measured at finite temperature and usually too high, by half or more in all five with barriers under 5 meV per atom. At worst it was 6.6 times the measured one in SrBi₂Ta₂O₉ and 3.5 times in Sn₂P₂S₆, or 1.9 and 2.3 times other published values, which we took up only after seeing those misses. No measurement tests the barrier or the field."}, "notes": ["The polarisation is the change from the reference, a non-polar structure halfway to the reversed crystal, on the one branch that the Berry phase follows over 6 points of a path from there to the crystal, which are interpolated and not relaxed. It is the charge that this route carries, and one that moves other atoms, or turns whole molecules, can give another size or the opposite sign.", "The reference was relaxed with its symmetry held, and is given with its own axes, origin and order of sites.", "The shifts of the crystal's sites run from the reference to the crystal, and are measured from the mean of the O atoms.", "The ideal field comes from the path's steepest slope of the energy against the polarisation, with the whole crystal turning over at once. Real crystals switch at far lower fields, by moving the walls between domains, if they don't break down first.", "The search went on to far references, which take a large shear, or a shift of over 1.2 Å for some atom or 0.56 Å as a root mean square.", "Of four far references that were found, DFT was given only the two that a learned potential, PET-OMat, chose after relaxing each itself. No value here is the potential's.", "References were sought only in the crystal's primitive cell. An antipolar order that needs a larger cell wasn't tried, and could lie far lower, even below the crystal.", "Where a cation has a lone pair, as Pb, Bi and Sn can, r²SCAN can greatly overstate the polar distortion, as it did in PbTiO₃ and Sn₂P₂S₆.", "Spin–orbit coupling, which the path leaves out, may narrow the gap along it, and if it closes the gap the polarisation doesn't hold.", "The remaining notes are on the crystal's structure and ground state.", "The gap in r²SCAN is typically 20 to 30% too narrow, by our tests."], "caution": "Some of these results are doubtful; see the notes after them.", "values": {"spontaneous_polarisation_μC_per_cm2": 61.2, "switching_barrier_upper_bound_meV_per_atom": 51.2, "polar_well_depth_upper_bound_meV_per_atom": 26.3, "ideal_switching_field_upper_bound_MV_per_cm": 30.4, "its_components_along_the_axes_μC_per_cm2": {"c": 61.2}, "quanta_between_branches_μC_per_cm2": {"c": 164}, "shifts_along_the_polarisation_Å": {"Ca1": 1.34, "Ca2": 0.28, "Bi1": 0.37, "Bi2": 0.21, "O1": -0.14, "O2": 0.14}, "reference_band_gap_eV": 1.16, "reference_energy_above_the_crystal_meV_per_atom": 26.3, "reference_structure": {"space_group": "R-3", "cell": {"a": 5.944, "c": 14.727}, "sites": [["Ca", "6c", 0, 0, 0.2181], ["Bi", "3a", 0, 0, 0], ["Bi", "3b", 0, 0, 0.5], ["O", "18f", 0.0295, 0.2957, 0.0882]]}}, "structure": {"cell": {"a": 5.818, "c": 15.287}, "sites": [["Ca", "3a", 0, 0, 0], ["Ca", "3a", 0, 0, 0.494], ["Bi", "3a", 0, 0, 0.2181], ["Bi", "3a", 0, 0, 0.7081], ["O", "9b", 0.0443, 0.7081, 0.7734], ["O", "9b", 0.0612, 0.3761, 0.2813]], "relaxed_in": "r²SCAN", "starting_structure": "a calculated one from the Alexandria database"}, "ground_state": {"method": "r²SCAN", "program": "dft", "energy_above_hull_meV_per_atom": 20, "magnetic_order": "none"}, "notes_on_the_results": {"notes": ["The path has a hump, 48% of the way from the crystal to the reference. It may be far smaller or absent on a better path, and another route could be easier. Without the hump, the barrier would be the reference's own height.", "The path has a gap at every point that was calculated.", "Another reference, in space group R-3c, lies 85.9 meV per atom above the crystal. It gives no polarisation, since it has no gap, or one under 0.15 eV, in r²SCAN (whose gaps are usually too narrow).", "Another reference, in space group R-3, lies 122 meV per atom above the crystal. It gives no polarisation, since it has no gap, or one under 0.15 eV, in r²SCAN (whose gaps are usually too narrow).", "Another reference, in space group R-3c, lies 315 meV per atom above the crystal. It gives no polarisation, since it has no gap, or one under 0.15 eV, in r²SCAN (whose gaps are usually too narrow).", "A far one, in space group Imma, lies 162 meV per atom above the crystal. It gives no polarisation, since it has no gap, or one under 0.15 eV, in r²SCAN (whose gaps are usually too narrow).", "A far one, in space group R-3m, lies 214 meV per atom above the crystal. It gives no polarisation, since it has no gap, or one under 0.15 eV, in r²SCAN (whose gaps are usually too narrow).", "The remaining notes are on the crystal's structure and ground state.", "The crystal lies 20 meV per atom above another structure of this formula, one from OQMD in space group R3 too but with its atoms arranged differently."]}, "run_times": {"this_property": ["r²SCAN relaxation, 5 runs (10 atoms, 4×4×4 k-mesh): from 13 s (7 steps) to 19 s (13 steps) on 4 vCPUs (AMD EPYC), summing to 85 s.", "r²SCAN relaxation, 8 runs (10 atoms): from 6 s (320 k-points, 4 steps) to 18 s (576 k-points, 3 steps) on 16 vCPUs (AMD EPYC), summing to 73 s.", "r²SCAN single point, 3 runs (10 atoms): from 12 s (320 k-points) to 16 s (9×9×9 k-mesh) on 4 vCPUs (AMD EPYC), summing to 40 s.", "r²SCAN single point (10 atoms, 648 k-points): 11 s on 16 vCPUs (AMD EPYC).", "r²SCAN single point with band energies, 5 runs (10 atoms): from 8 s (4×4×4 k-mesh, bands at 30 k-points) to 19 s (162 k-points, bands at 103 k-points) on 4 vCPUs (AMD EPYC), summing to 56 s.", "r²SCAN single point with band energies (10 atoms, 162 k-points, bands at 507 k-points): 13 s on 16 vCPUs (AMD EPYC).", "r²SCAN single point with Berry-phase polarisation, 6 runs (10 atoms, 8×8×8 k-mesh): 13 to 20 s each on 4 vCPUs (AMD EPYC), summing to 1.8 min.", "The learned potential PET-OMat, screening of polarisation-switching paths (10 atoms, 4 paths): 26 s on 4 vCPUs (AMD EPYC).", "Together these used 47 vCPU-minutes."]}}